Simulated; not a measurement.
{"material": "amorphous Al₀.₅Si₀.₅O₀.₇N₀.₇ on Si", "family": "amorphous insulators on silicon, germanium and other cubic channels", "design": {"channel": "Si", "host": "Al", "guest": "Si", "share": 0.5, "nitrogen": 0.5}, "what": "one periodic stack of amorphous Al₀.₅Si₀.₅O₀.₇N₀.₇ and Si(001), with two interfaces", "formula": "Al30N48O49Si118", "method": "A stack is periodic, with two abrupt interfaces on Si(001), and has no native oxide, interlayer, hydrogen or fixed charge. The insulator has just enough extra anions to take the electrons of the faces' cut bonds. The insulator was melted and quenched between the faces by the learned potential PET-MAD, with every mass set to 25 u, under restraints that keep the channel whole, its back bonds free of anions, the anions apart and the film unpolarised. Then r²SCAN relaxed it for up to about eight steps at one k-point, with the channel's inner planes held, and lined up the two sides by the potentials at their atoms. The insulator's edges are medians over 6 cells of the glass alone, which PET-MAD quenched and r²SCAN relaxed. They are from PBE0 with 1/ε∞ of exact exchange, in one snapshot of PET-MAD's zero-point and 300 K vibrations. The channel's edges are HSE06's at r²SCAN's lattice, with the valence edge raised as spin–orbit coupling raises r²SCAN's. The code is our DFT code, but for the channel's lattice and spin–orbit shift and the glass's ε∞, which are VASP's.", "check_against_measurements": {"summary": "This method failed its check, against internal photoemission from one group on 12 channels and photoemission from seven groups on silicon. Between channels, a change in the insulator's conduction edge over the channel's valence edge was 0.68 eV off (root mean square), where 0.5 was allowed and predicting no change gives 0.70. A change of insulator was 0.69 eV off for electrons, against 0.64, and 0.87 for holes, against 0.92. Without silica, both were about twice as far off as predicting no change. Against internal photoemission, the conduction edges of insulators other than silica lay 0.5 eV too low on silicon, on average, and 0.5 eV too high on germanium. Barriers for holes were 0.7 eV too high on average, and Al₂O₃'s and HfO₂'s on silicon 0.9 to 2.3 eV too high. Nine of the alloy channels weren't compared, SiGe among them. The channel's gap, which the barrier for electrons subtracts, is unchecked, as are the density, the permittivity and the bonds.", "properties": {}}, "caveats": ["The potential feels no long-range field, and it sets where the ions near the interface end up, and so the interface's dipole. Melting eight pairs again in r²SCAN moved their mean barriers by up to 0.7 eV, and the standard errors leave that out.", "A stack has a gap if r²SCAN gives it over 0.3 eV at its one k-point. The others are averaged in, and the mean is unsound if they are the majority.", "By our own rule, a cell is partly crystallised if its cations' strongest Bragg peak is over half a perfect crystal's. Glassy ones have 0.15 to 0.4 of it, and some lie between.", "The hybrid's gaps of these glasses can miss those of real films by about 2 eV either way. Silica's is 9.9 eV against a measured 8.9 (Afanas'ev and Stesmans, 2000)."], "against_photoemission": "This very pair wasn't compared. In the check's Si₀.₅₇Hf₀.₄₃O₁.₂₆N₀.₄₉ on Si, the insulator's conduction edge over the channel's valence edge is 0.38 eV above one group's measured value, and the barrier for holes is 0.60 eV above one group's measured value. Nitrogen moves the valence edge, and this design may miss by another amount.", "this_stack": {"electron_barrier_ev": 1.332, "hole_barrier_ev": 3.405, "r2scan_gap_at_one_k_point_ev": 0.967}, "mean_of_all_stacks": {"electron_barrier_ev": 1.445, "hole_barrier_ev": 3.295, "percent_with_a_gap": 50.0}, "partly_crystallised": false, "strongest_bragg_peak_of_the_cations": 0.222, "mean_atom_of_the_channel_faces": {"bonds_to_insulator_anions": 2.0, "bonds_to_insulator_cations": 0.25, "bonds_along_the_face": 0.0, "share_with_under_four_bonds": 0.0}, "largest_force_left_ev_angstrom": 0.15, "quench_ps": 13.8, "structure_from_learned_potential": {"lattice_angstrom": [[10.88, 0.0, 0.0], [0.0, 10.88, 0.0], [0.0, 0.0, 32.432]], "sites_fractional": [["Si", 0.983, 0.9838, 0.4151], ["Si", 0.3, 0.2841, 0.4275], ["Si", 0.9779, 0.4846, 0.4118], ["Si", 0.2462, 0.7838, 0.4248], ["Si", 0.4646, 0.9844, 0.4235], ["Si", 0.7737, 0.2782, 0.4141], ["Si", 0.5116, 0.4907, 0.4178], ["Si", 0.782, 0.7623, 0.4295], ["Si", 0.1389, 0.3743, 0.3823], ["Si", 0.3742, 0.1287, 0.3799], ["Si", 0.1241, 0.8786, 0.3739], ["Si", 0.3729, 0.6336, 0.3852], ["Si", 0.631, 0.3786, 0.3719], ["Si", 0.8746, 0.1273, 0.3765], ["Si", 0.6261, 0.874, 0.3865], ["Si", 0.8673, 0.6305, 0.376], ["Si", 0.0092, 0.2508, 0.3373], ["Si", 0.2514, 0.0063, 0.3353], ["Si", 0.9991, 0.7494, 0.3347], ["Si", 0.2559, 0.5047, 0.3386], ["Si", 0.4996, 0.2486, 0.3354], ["Si", 0.7451, 0.996, 0.3381], ["Si", 0.5021, 0.7522, 0.3399], ["Si", 0.752, 0.5055, 0.3327], ["Si", 0.125, 0.125, 0.2935], ["Si", 0.375, 0.375, 0.2935], ["Si", 0.125, 0.625, 0.2935], ["Si", 0.375, 0.875, 0.2935], ["Si", 0.625, 0.125, 0.2935], ["Si", 0.875, 0.375, 0.2935], ["Si", 0.625, 0.625, 0.2935], ["Si", 0.875, 0.875, 0.2935], ["Si", 0.0, 0.0, 0.2516], ["Si", 0.25, 0.25, 0.2516], ["Si", 0.0, 0.5, 0.2516], ["Si", 0.25, 0.75, 0.2516], ["Si", 0.5, 0.0, 0.2516], ["Si", 0.75, 0.25, 0.2516], ["Si", 0.5, 0.5, 0.2516], ["Si", 0.75, 0.75, 0.2516], ["Si", 0.125, 0.375, 0.2097], ["Si", 0.375, 0.125, 0.2097], ["Si", 0.125, 0.875, 0.2097], ["Si", 0.375, 0.625, 0.2097], ["Si", 0.625, 0.375, 0.2097], ["Si", 0.875, 0.125, 0.2097], ["Si", 0.625, 0.875, 0.2097], ["Si", 0.875, 0.625, 0.2097], ["Si", 0.0, 0.25, 0.1677], ["Si", 0.25, 0.0, 0.1677], ["Si", 0.0, 0.75, 0.1677], ["Si", 0.25, 0.5, 0.1677], ["Si", 0.5, 0.25, 0.1677], ["Si", 0.75, 0.0, 0.1677], ["Si", 0.5, 0.75, 0.1677], ["Si", 0.75, 0.5, 0.1677], ["Si", 0.125, 0.125, 0.1258], ["Si", 0.375, 0.375, 0.1258], ["Si", 0.125, 0.625, 0.1258], ["Si", 0.375, 0.875, 0.1258], ["Si", 0.625, 0.125, 0.1258], ["Si", 0.875, 0.375, 0.1258], ["Si", 0.625, 0.625, 0.1258], ["Si", 0.875, 0.875, 0.1258], ["Si", 0.9976, 0.0077, 0.0837], ["Si", 0.2423, 0.2533, 0.0837], ["Si", 0.9934, 0.5071, 0.0825], ["Si", 0.245, 0.7545, 0.0848], ["Si", 0.5013, 0.0011, 0.0823], ["Si", 0.7457, 0.252, 0.0836], ["Si", 0.5027, 0.5022, 0.0849], ["Si", 0.7442, 0.7533, 0.0829], ["Si", 0.117, 0.3805, 0.041], ["Si", 0.3702, 0.1296, 0.0437], ["Si", 0.1259, 0.886, 0.0428], ["Si", 0.3812, 0.6364, 0.0458], ["Si", 0.6225, 0.3783, 0.0417], ["Si", 0.8795, 0.1399, 0.0409], ["Si", 0.626, 0.8765, 0.0375], ["Si", 0.8633, 0.6313, 0.0394], ["Si", 0.976, 0.2873, 0.9937], ["Si", 0.2676, 0.9936, 0.9991], ["Si", 0.9852, 0.7753, 0.0034], ["Si", 0.2793, 0.4843, 0.0095], ["Si", 0.4731, 0.2702, 0.0023], ["Si", 0.7815, 0.9883, 0.001], ["Si", 0.4724, 0.7732, 0.9969], ["Si", 0.7559, 0.4863, 0.9962], ["N", 0.6855, 0.5137, 0.9495], ["Si", 0.0153, 0.1776, 0.6551], ["O", 0.7718, 0.1923, 0.6707], ["O", 0.0938, 0.7591, 0.7592], ["Si", 0.0396, 0.8972, 0.7581], ["Al", 0.2346, 0.8299, 0.6055], ["N", 0.8017, 0.4606, 0.5134], ["N", 0.2933, 0.9016, 0.657], ["O", 0.2427, 0.7749, 0.92], ["Si", 0.1157, 0.6143, 0.4849], ["N", 0.7549, 0.2897, 0.7492], ["Si", 0.0746, 0.4852, 0.7965], ["N", 0.7477, 0.7088, 0.4793], ["N", 0.1906, 0.2319, 0.745], ["N", 0.2445, 0.8214, 0.8181], ["Al", 0.7238, 0.308, 0.5043], ["N", 0.8703, 0.3916, 0.9767], ["Al", 0.6912, 0.2224, 0.8531], ["Al", 0.7871, 0.8204, 0.52], ["Si", 0.3469, 0.4598, 0.7874], ["N", 0.0365, 0.6002, 0.5309], ["Al", 0.3126, 0.414, 0.9321], ["N", 0.7579, 0.2516, 0.9075], ["N", 0.3755, 0.8868, 0.9798], ["Si", 0.6623, 0.7953, 0.6528], ["O", 0.4995, 0.6736, 0.7679], ["Al", 0.0171, 0.523, 0.8678], ["O", 0.9092, 0.901, 0.738], ["O", 0.395, 0.4261, 0.7399], ["N", 0.3883, 0.8642, 0.7409], ["Al", 0.5402, 0.5618, 0.9309], ["Al", 0.4855, 0.7232, 0.5569], ["Si", 0.7264, 0.3081, 0.6978], ["O", 0.6032, 0.5242, 0.4565], ["O", 0.6309, 0.3803, 0.8515], ["N", 0.902, 0.8635, 0.4405], ["Al", 0.1492, 0.1516, 0.9208], ["Al", 0.794, 0.4103, 0.9233], ["N", 0.7, 0.4996, 0.6247], ["N", 0.8372, 0.7838, 0.905], ["O", 0.2313, 0.296, 0.9029], ["O", 0.9522, 0.4156, 0.5813], ["O", 0.0158, 0.5618, 0.4521], ["Si", 0.0245, 0.8653, 0.4755], ["Al", 0.6438, 0.5121, 0.8183], ["Si", 0.5152, 0.768, 0.7299], ["N", 0.3246, 0.3183, 0.8209], ["O", 0.2488, 0.5524, 0.9628], ["N", 0.9295, 0.0706, 0.627], ["Al", 0.9599, 0.0828, 0.8402], ["O", 0.7674, 0.6977, 0.6691], ["Si", 0.1571, 0.6961, 0.8005], ["O", 0.5019, 0.6951, 0.9559], ["N", 0.2029, 0.9934, 0.5893], ["N", 0.3394, 0.0448, 0.8089], ["O", 0.068, 0.3663, 0.5141], ["O", 0.4047, 0.1202, 0.6268], ["N", 0.2233, 0.5514, 0.786], ["Si", 0.8483, 0.9162, 0.9244], ["Al", 0.3267, 0.1909, 0.778], ["N", 0.3466, 0.7028, 0.5969], ["O", 0.4434, 0.1912, 0.7388], ["Si", 0.4665, 0.6779, 0.6348], ["O", 0.8633, 0.5149, 0.8857], ["Si", 0.1865, 0.2862, 0.8517], ["Si", 0.3656, 0.8915, 0.7934], ["N", 0.0186, 0.2063, 0.9508], ["Al", 0.4628, 0.1953, 0.4965], ["O", 0.2385, 0.5322, 0.4828], ["N", 0.0323, 0.6222, 0.8224], ["N", 0.4346, 0.4697, 0.9016], ["O", 0.063, 0.0043, 0.4601], ["Si", 0.8025, 0.553, 0.6602], ["O", 0.1607, 0.501, 0.6165], ["O", 0.8172, 0.7158, 0.5656], ["Si", 0.2792, 0.9, 0.7071], ["N", 0.4933, 0.0573, 0.4676], ["O", 0.9428, 0.5651, 0.6425], ["Si", 0.3135, 0.9059, 0.9303], ["Al", 0.3054, 0.527, 0.5991], ["Al", 0.5021, 0.4205, 0.5491], ["N", 0.0237, 0.3333, 0.6599], ["Si", 0.5638, 0.4222, 0.6343], ["N", 0.5929, 0.7412, 0.6066], ["O", 0.5986, 0.1825, 0.8072], ["N", 0.6586, 0.6614, 0.8428], ["O", 0.4136, 0.3817, 0.4294], ["Al", 0.7868, 0.6618, 0.8768], ["O", 0.8973, 0.8892, 0.9798], ["O", 0.3035, 0.2647, 0.4817], ["N", 0.3622, 0.37, 0.985], ["O", 0.122, 0.565, 0.9036], ["O", 0.6499, 0.8206, 0.7488], ["Si", 0.6905, 0.5687, 0.4953], ["O", 0.7688, 0.1949, 0.5383], ["Al", 0.2271, 0.3935, 0.5098], ["Si", 0.8324, 0.4306, 0.751], ["N", 0.16, 0.9696, 0.7313], ["N", 0.5245, 0.7474, 0.679], ["O", 0.9592, 0.8519, 0.5223], ["O", 0.3347, 0.4371, 0.5523], ["Si", 0.4708, 0.3184, 0.7184], ["N", 0.5843, 0.5791, 0.54], ["N", 0.5118, 0.1132, 0.5462], ["O", 0.9233, 0.0232, 0.8946], ["Al", 0.1905, 0.9889, 0.8311], ["O", 0.3863, 0.9512, 0.8902], ["Al", 0.4658, 0.3908, 0.8548], ["O", 0.4452, 0.8313, 0.5231], ["Si", 0.7672, 0.067, 0.6416], ["N", 0.2219, 0.0253, 0.9484], ["Al", 0.6373, 0.1452, 0.9292], ["O", 0.5038, 0.8831, 0.8175], ["N", 0.5736, 0.3419, 0.6824], ["O", 0.5755, 0.1128, 0.8801], ["N", 0.7247, 0.9335, 0.6676], ["O", 0.0394, 0.9726, 0.8047], ["N", 0.6906, 0.947, 0.5294], ["N", 0.0777, 0.3876, 0.839], ["N", 0.1466, 0.7644, 0.4696], ["O", 0.0602, 0.7037, 0.9678], ["N", 0.53, 0.3231, 0.5959], ["N", 0.7964, 0.4515, 0.6996], ["Al", 0.5252, 0.9626, 0.5132], ["Si", 0.1449, 0.117, 0.7142], ["Si", 0.0239, 0.4498, 0.624], ["Al", 0.4737, 0.0218, 0.8504], ["N", 0.1272, 0.1314, 0.8602], ["O", 0.5347, 0.1932, 0.9649], ["Si", 0.6818, 0.0843, 0.5523], ["N", 0.9902, 0.4312, 0.756], ["O", 0.4748, 0.4922, 0.8113], ["O", 0.7625, 0.5147, 0.7836], ["Si", 0.1669, 0.6588, 0.9372], ["Al", 0.9801, 0.7244, 0.5607], ["Si", 0.5183, 0.1662, 0.5964], ["Al", 0.696, 0.615, 0.583], ["Si", 0.2736, 0.049, 0.6315], ["O", 0.9962, 0.1583, 0.7082], ["O", 0.7185, 0.2352, 0.457], ["Si", 0.9597, 0.4573, 0.5323], ["O", 0.5533, 0.3303, 0.5077], ["O", 0.0616, 0.8069, 0.5991], ["N", 0.8254, 0.1589, 0.8224], ["Si", 0.7271, 0.1641, 0.7804], ["N", 0.1693, 0.1253, 0.6616], ["O", 0.7106, 0.0538, 0.7494], ["O", 0.8811, 0.3781, 0.4255], ["Al", 0.0573, 0.3258, 0.7188], ["Al", 0.8793, 0.1542, 0.9266], ["N", 0.4422, 0.5231, 0.6351], ["Al", 0.6015, 0.7567, 0.802], ["O", 0.3571, 0.8801, 0.4343], ["Al", 0.0412, 0.9729, 0.5997], ["Al", 0.758, 0.9268, 0.7242], ["N", 0.7571, 0.0316, 0.9494], ["N", 0.6601, 0.0929, 0.6051]]}, "structure_after_r2scan": {"lattice_angstrom": [[10.88, 0.0, 0.0], [0.0, 10.88, 0.0], [0.0, 0.0, 32.432]], "sites_fractional": [["Si", 0.985, 0.9779, 0.4152], ["Si", 0.3042, 0.2786, 0.4267], ["Si", 0.9813, 0.4782, 0.4103], ["Si", 0.249, 0.7778, 0.4233], ["Si", 0.4681, 0.9771, 0.4229], ["Si", 0.775, 0.2736, 0.4127], ["Si", 0.5142, 0.4863, 0.4176], ["Si", 0.7846, 0.7544, 0.429], ["Si", 0.1422, 0.3687, 0.3818], ["Si", 0.3778, 0.1234, 0.3798], ["Si", 0.1254, 0.8758, 0.3735], ["Si", 0.3745, 0.6289, 0.3851], ["Si", 0.6324, 0.3763, 0.3714], ["Si", 0.8765, 0.1221, 0.3765], ["Si", 0.6291, 0.8687, 0.3868], ["Si", 0.8704, 0.6262, 0.3758], ["Si", 0.0088, 0.2488, 0.3371], ["Si", 0.2516, 0.0051, 0.3349], ["Si", 0.9986, 0.7485, 0.3342], ["Si", 0.2563, 0.5026, 0.3383], ["Si", 0.4992, 0.2478, 0.335], ["Si", 0.745, 0.9938, 0.3378], ["Si", 0.502, 0.7503, 0.3396], ["Si", 0.7522, 0.5046, 0.3323], ["Si", 0.125, 0.125, 0.2935], ["Si", 0.375, 0.375, 0.2935], ["Si", 0.125, 0.625, 0.2935], ["Si", 0.375, 0.875, 0.2935], ["Si", 0.625, 0.125, 0.2935], ["Si", 0.875, 0.375, 0.2935], ["Si", 0.625, 0.625, 0.2935], ["Si", 0.875, 0.875, 0.2935], ["Si", 0.0, 0.0, 0.2516], ["Si", 0.25, 0.25, 0.2516], ["Si", 0.0, 0.5, 0.2516], ["Si", 0.25, 0.75, 0.2516], ["Si", 0.5, 0.0, 0.2516], ["Si", 0.75, 0.25, 0.2516], ["Si", 0.5, 0.5, 0.2516], ["Si", 0.75, 0.75, 0.2516], ["Si", 0.125, 0.375, 0.2097], ["Si", 0.375, 0.125, 0.2097], ["Si", 0.125, 0.875, 0.2097], ["Si", 0.375, 0.625, 0.2097], ["Si", 0.625, 0.375, 0.2097], ["Si", 0.875, 0.125, 0.2097], ["Si", 0.625, 0.875, 0.2097], ["Si", 0.875, 0.625, 0.2097], ["Si", 0.0, 0.25, 0.1677], ["Si", 0.25, 0.0, 0.1677], ["Si", 0.0, 0.75, 0.1677], ["Si", 0.25, 0.5, 0.1677], ["Si", 0.5, 0.25, 0.1677], ["Si", 0.75, 0.0, 0.1677], ["Si", 0.5, 0.75, 0.1677], ["Si", 0.75, 0.5, 0.1677], ["Si", 0.125, 0.125, 0.1258], ["Si", 0.375, 0.375, 0.1258], ["Si", 0.125, 0.625, 0.1258], ["Si", 0.375, 0.875, 0.1258], ["Si", 0.625, 0.125, 0.1258], ["Si", 0.875, 0.375, 0.1258], ["Si", 0.625, 0.625, 0.1258], ["Si", 0.875, 0.875, 0.1258], ["Si", 0.9999, 0.0045, 0.0834], ["Si", 0.2439, 0.251, 0.0836], ["Si", 0.9941, 0.5044, 0.0826], ["Si", 0.2489, 0.7502, 0.0844], ["Si", 0.5034, 0.9969, 0.0823], ["Si", 0.7462, 0.2522, 0.0823], ["Si", 0.5031, 0.5018, 0.0837], ["Si", 0.7436, 0.7519, 0.0832], ["Si", 0.1156, 0.3762, 0.0404], ["Si", 0.3732, 0.1247, 0.0439], ["Si", 0.1299, 0.8808, 0.0427], ["Si", 0.3814, 0.6327, 0.0427], ["Si", 0.6225, 0.3798, 0.0388], ["Si", 0.8792, 0.1338, 0.0398], ["Si", 0.6231, 0.8679, 0.0358], ["Si", 0.8609, 0.6276, 0.0401], ["Si", 0.9736, 0.2817, 0.9934], ["Si", 0.2726, 0.9867, 0.0], ["Si", 0.9873, 0.766, 0.0054], ["Si", 0.2789, 0.476, 0.0086], ["Si", 0.4756, 0.263, 0.0019], ["Si", 0.782, 0.9775, 0.0008], ["Si", 0.473, 0.7633, 0.9911], ["Si", 0.7561, 0.4907, 0.9929], ["N", 0.7011, 0.5237, 0.9415], ["Si", 0.0224, 0.1616, 0.6546], ["O", 0.7812, 0.1767, 0.6717], ["O", 0.1224, 0.7452, 0.7565], ["Si", 0.0649, 0.8828, 0.7606], ["Al", 0.2443, 0.8136, 0.6067], ["N", 0.8076, 0.4489, 0.5125], ["N", 0.305, 0.8866, 0.658], ["O", 0.2248, 0.7668, 0.9232], ["Si", 0.1203, 0.6038, 0.4836], ["N", 0.7523, 0.2745, 0.7523], ["Si", 0.0833, 0.4693, 0.7949], ["N", 0.752, 0.6984, 0.4789], ["N", 0.1952, 0.2216, 0.7434], ["N", 0.2659, 0.7936, 0.8182], ["Al", 0.7285, 0.2962, 0.5037], ["N", 0.8666, 0.3866, 0.9767], ["Al", 0.7045, 0.1938, 0.8542], ["Al", 0.7931, 0.8081, 0.52], ["Si", 0.3545, 0.439, 0.7872], ["N", 0.0418, 0.5885, 0.5296], ["Al", 0.3195, 0.4034, 0.9325], ["N", 0.7602, 0.2341, 0.9075], ["N", 0.3773, 0.8821, 0.976], ["Si", 0.6718, 0.7778, 0.6551], ["O", 0.5257, 0.6653, 0.7745], ["Al", 0.0168, 0.5148, 0.8645], ["O", 0.9367, 0.8852, 0.7385], ["O", 0.4086, 0.408, 0.7405], ["N", 0.4078, 0.8463, 0.7421], ["Al", 0.5478, 0.566, 0.9171], ["Al", 0.4942, 0.711, 0.5593], ["Si", 0.7313, 0.2891, 0.6997], ["O", 0.6044, 0.5162, 0.4571], ["O", 0.6247, 0.3374, 0.8466], ["N", 0.9051, 0.8557, 0.4399], ["Al", 0.1491, 0.1472, 0.9222], ["Al", 0.804, 0.3904, 0.9233], ["N", 0.7071, 0.483, 0.626], ["N", 0.8318, 0.7728, 0.9012], ["O", 0.2342, 0.2882, 0.9031], ["O", 0.9575, 0.4066, 0.581], ["O", 0.0195, 0.553, 0.4511], ["Si", 0.0284, 0.8552, 0.4748], ["Al", 0.6493, 0.4829, 0.8236], ["Si", 0.5412, 0.7545, 0.7339], ["N", 0.328, 0.2989, 0.8201], ["O", 0.2456, 0.5388, 0.9608], ["N", 0.9377, 0.057, 0.6257], ["Al", 0.9775, 0.0597, 0.8413], ["O", 0.7777, 0.6797, 0.6703], ["Si", 0.1732, 0.6769, 0.7989], ["O", 0.5037, 0.6886, 0.949], ["N", 0.2131, 0.9755, 0.5896], ["N", 0.3536, 0.0281, 0.8069], ["O", 0.0735, 0.3538, 0.514], ["O", 0.4128, 0.1049, 0.6271], ["N", 0.2325, 0.5298, 0.7829], ["Si", 0.8497, 0.8988, 0.9245], ["Al", 0.3236, 0.172, 0.7768], ["N", 0.3564, 0.6872, 0.5989], ["O", 0.4483, 0.1724, 0.74], ["Si", 0.4755, 0.6608, 0.6376], ["O", 0.8672, 0.4911, 0.8838], ["Si", 0.1887, 0.2728, 0.8523], ["Si", 0.3763, 0.873, 0.7939], ["N", 0.015, 0.2063, 0.9489], ["Al", 0.4679, 0.1833, 0.4967], ["O", 0.2422, 0.5201, 0.4814], ["N", 0.0436, 0.6082, 0.8185], ["N", 0.4385, 0.452, 0.8999], ["O", 0.0671, 0.9948, 0.46], ["Si", 0.8087, 0.5345, 0.6622], ["O", 0.167, 0.4849, 0.6167], ["O", 0.8236, 0.7014, 0.5654], ["Si", 0.2977, 0.8843, 0.7085], ["N", 0.4978, 0.0454, 0.4679], ["O", 0.9491, 0.546, 0.6447], ["Si", 0.2931, 0.8999, 0.9305], ["Al", 0.3129, 0.5126, 0.6004], ["Al", 0.5085, 0.4085, 0.5493], ["N", 0.0284, 0.3166, 0.6592], ["Si", 0.5711, 0.405, 0.6352], ["N", 0.601, 0.7247, 0.6088], ["O", 0.614, 0.1275, 0.8061], ["N", 0.6336, 0.6152, 0.8613], ["O", 0.4173, 0.3763, 0.4289], ["Al", 0.7732, 0.6251, 0.8971], ["O", 0.8988, 0.8765, 0.9791], ["O", 0.3089, 0.2558, 0.481], ["N", 0.3622, 0.3607, 0.9852], ["O", 0.1116, 0.5608, 0.9023], ["O", 0.6753, 0.8075, 0.7429], ["Si", 0.6957, 0.5586, 0.4954], ["O", 0.7741, 0.1825, 0.5373], ["Al", 0.2326, 0.384, 0.5098], ["Si", 0.8331, 0.4159, 0.7541], ["N", 0.1814, 0.9598, 0.7326], ["N", 0.536, 0.7253, 0.6821], ["O", 0.9652, 0.8392, 0.5219], ["O", 0.341, 0.4272, 0.5523], ["Si", 0.4804, 0.2978, 0.7192], ["N", 0.592, 0.5671, 0.541], ["N", 0.5191, 0.1008, 0.5464], ["O", 0.9318, 0.005, 0.8961], ["Al", 0.2244, 0.9685, 0.8425], ["O", 0.3304, 0.9444, 0.8847], ["Al", 0.463, 0.3654, 0.8547], ["O", 0.4531, 0.8185, 0.5252], ["Si", 0.7763, 0.0526, 0.6414], ["N", 0.2128, 0.0211, 0.9516], ["Al", 0.6365, 0.1294, 0.9293], ["O", 0.5161, 0.8686, 0.8209], ["N", 0.5806, 0.3192, 0.6823], ["O", 0.5788, 0.091, 0.8798], ["N", 0.742, 0.9157, 0.6658], ["O", 0.0636, 0.9488, 0.8084], ["N", 0.697, 0.9351, 0.5292], ["N", 0.0843, 0.3758, 0.8379], ["N", 0.1504, 0.7542, 0.468], ["O", 0.0494, 0.6815, 0.9698], ["N", 0.5361, 0.3094, 0.5959], ["N", 0.7976, 0.4345, 0.7023], ["Al", 0.5305, 0.9501, 0.5136], ["Si", 0.1536, 0.1027, 0.7136], ["Si", 0.0297, 0.4343, 0.6242], ["Al", 0.5111, 0.033, 0.8343], ["N", 0.135, 0.1203, 0.8611], ["O", 0.5348, 0.1873, 0.9634], ["Si", 0.6885, 0.072, 0.5523], ["N", 0.9917, 0.4136, 0.7561], ["O", 0.4792, 0.4749, 0.8124], ["O", 0.767, 0.499, 0.7889], ["Si", 0.1566, 0.6446, 0.9383], ["Al", 0.9866, 0.7114, 0.5604], ["Si", 0.5257, 0.1527, 0.5968], ["Al", 0.7042, 0.6004, 0.5844], ["Si", 0.2825, 0.0319, 0.632], ["O", 0.004, 0.1421, 0.7076], ["O", 0.7216, 0.2282, 0.4558], ["Si", 0.9651, 0.4459, 0.5317], ["O", 0.5581, 0.3181, 0.5078], ["O", 0.07, 0.7909, 0.5991], ["N", 0.8397, 0.1357, 0.8229], ["Si", 0.7484, 0.1377, 0.7798], ["N", 0.1757, 0.1081, 0.661], ["O", 0.7448, 0.0392, 0.745], ["O", 0.8819, 0.3743, 0.4239], ["Al", 0.059, 0.3101, 0.7183], ["Al", 0.8809, 0.1358, 0.9276], ["N", 0.4497, 0.506, 0.6365], ["Al", 0.5749, 0.7182, 0.8224], ["O", 0.3591, 0.8746, 0.4332], ["Al", 0.0513, 0.957, 0.6001], ["Al", 0.786, 0.9054, 0.7223], ["N", 0.757, 0.0158, 0.9485], ["N", 0.6682, 0.0809, 0.6053]]}, "definitions": "The barrier for holes is the channel's valence edge less the insulator's, and that for electrons is the insulator's conduction edge less the channel's. By our own rule, the glass's valence edge passes over one filled level for every 20 anions, which in oxides usually puts it 0.2 to 0.7 eV under the highest, and with nitrogen can put it further. Its conduction edge passes over up to as many empty levels that are spread over fewer than ten atoms.", "run_times": ["r²SCAN and HSE06 on the channel's crystal in our DFT code (8 atoms): 26 s on 16 vCPUs (Intel Xeon).", "melt, quench and vibrations of the glass with PET-MAD, 6 runs (125 atoms): 3,149 to 3,242 s each on 4 vCPUs (AMD EPYC).", "r²SCAN relaxation of the glass in our DFT code, 6 runs (125 atoms): 119 to 479 s each on 16 vCPUs (AMD EPYC).", "levels of the glass in our DFT code, once with HSE06 and twice with dielectric-dependent PBE0, 6 runs (125 atoms): 176 to 347 s each on 16 vCPUs (AMD EPYC, Intel Xeon).", "melt and quench of the insulator on the channel with PET-MAD, 10 runs (245 atoms): 767 to 2,510 s each on 16 vCPUs (AMD EPYC, Intel Xeon).", "r²SCAN relaxation of the stack in our DFT code, 10 runs (245 atoms): 85 to 285 s each on 16 vCPUs (AMD EPYC, Intel Xeon)."]}